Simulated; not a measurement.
{"formula": "Co2Rh2Ir3", "space_group": "C2/m", "property": "Mössbauer parameters", "of": {"nucleus": "193Ir"}, "method": {"name": "r²SCAN", "program": "dft", "known_error": "These runs use the DFT code's usual PAW data, as the ground state did."}, "notes": ["The hyperfine field rests on the calculated magnetic order, leaves out its orbital and dipolar parts, which can be as large, and isn't given as a value. It has hardly been tested at this nucleus, and may be several times off.", "Spin–orbit coupling is left out, which can move the gradients at and beside Ir. In our tests it moved some heavy elements' by next to nothing, and Bi's in Bi₂Se₃ by over half.", "The gradients are those of the magnetic state, whose order, uneven filling of the orbitals or slight distortion can give a site a gradient or an asymmetry that the structure's symmetry forbids.", "The remaining notes are on the crystal's structure and ground state.", "r²SCAN puts the magnetic metals Cr, Fe and Co too low in energy beside many of their compounds, so one that has been made can seem unstable, most of all where that element is among its competing phases.", "r²SCAN can give a metal moments that are too large, or that the real one lacks, and can choose the wrong order."], "values": {"sites": {"Ir1": {"isomer_shift_mm_per_s": 0.73, "quadrupole_splitting_mm_per_s": 1.43, "Vzz_1e21_V_per_m2": 8.85, "asymmetry": 0.55, "Vzz_axis": "at 74° to its shortest bond (to Co)", "contact_hyperfine_field_T": null}, "Ir2": {"isomer_shift_mm_per_s": 0.66, "quadrupole_splitting_mm_per_s": -0.63, "Vzz_1e21_V_per_m2": -3.76, "asymmetry": 0.73, "Vzz_axis": "along b (towards a neighbouring Ir)", "contact_hyperfine_field_T": null}}, "mean_isomer_shift_mm_per_s": 0.68}, "structure": {"cell": {"a": 8.801, "b": 2.677, "c": 7.892, "beta": 95.69}, "sites": [["Co", "4i", 0.4309, 0, 0.716], ["Rh", "4i", 0.2855, 0, 0.1456], ["Ir", "2a", 0, 0, 0], ["Ir", "4i", 0.1411, 0, 0.5665]], "relaxed_in": "r²SCAN", "starting_structure": "a calculated one from the Alexandria database"}, "ground_state": {"method": "r²SCAN", "program": "dft", "energy_above_hull_meV_per_atom": 49, "magnetic_order": "antiferromagnetic"}, "notes_on_the_results": {"notes": ["The parameters are for atoms at rest. Velocities are for the γ ray of 73 keV. The splitting has the sign of eQVzz, for the ground level's tabulated quadrupole moment Q of +751 mb (Stone, IAEA, INDC(NDS)-0833, 2021). A site's number counts its element's sites in the structure's order.", "At Ir1 the calculation gives a contact hyperfine field of zero.", "At Ir2 the calculation gives a contact hyperfine field of size 44.7 T.", "By Löwdin's projections in the DFT code, Ir1's d orbitals hold 7.91 electrons, and dxy + dx²−y² − (dxz + dyz)/2 − dz² is +0.12, with z along the axis of Vzz; Ir2's d orbitals hold 7.91 electrons, and dxy + dx²−y² − (dxz + dyz)/2 − dz² is +0.03, with z along the axis of Vzz. These counts move charge from anions to cations, so they compare only between sites with like neighbours, and to about 0.03 electron. A positive imbalance makes Vzz more positive, but uneven p orbitals, which aren't counted, often outweigh it.", "The isomer shift is against Ir metal, from the density at the nucleus by a straight line that is fitted to the measured shifts of 7 sites. So few sites make the known error itself unsure, and five of them are complex ions, which we calculated in salts of our own choice."]}, "run_times": {"this_property": ["r²SCAN single point with electric field gradients (14 atoms, 1,080 k-points, spin-polarised): 5.8 min on 16 vCPUs (Intel Xeon).", "r²SCAN single point with electric field gradients on a coarser k-mesh as a check (14 atoms, 540 k-points, spin-polarised): 2.1 min on 16 vCPUs (Intel Xeon).", "r²SCAN single point (14 atoms, 540 k-points, spin-polarised): 84 s on 16 vCPUs (AMD EPYC).", "Together these used 2.5 vCPU-hours."]}}